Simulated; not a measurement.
{"title": "HCl replacing OH on (*O)₃Si(OH), with H₂O as the proton's relay, on amorphous SiO₂ with 4.1 OH per nm², at site 1", "sort": "exchange of an end group", "process": "chemical etching, by neutral molecules or atoms in a vacuum, with no ions, light or solvent", "equation": "(*O)₃Si(OH) + HCl(g) + H₂O(g) → (*O)₃SiCl + H₂O(g) + H₂O(g)", "notation": "A star marks an atom that is bound to the rest of the solid, a dot a dangling bond, and (g) one molecule or atom in the gas.", "surface": "amorphous SiO₂ with 4.1 OH per nm². The values are those of this slab's site 1 alone, and a glass's other sites can differ widely, even with the same formula.", "molecules": ["HCl, hydrogen chloride", "H₂O, water"], "series": [{"series": "A molecule breaks one of a surface atom's bonds (the proton's relay: H₂O; the surface: amorphous SiO₂ with 4.1 OH per nm²; the site: 1; the bond: to OH; the atom's end groups: (OH); the atom's bonds to the solid: 3)", "what_changes": "the etchant", "here": "HCl"}, {"series": "A molecule breaks one of a surface atom's bonds (the etchant: HCl; the surface: amorphous SiO₂ with 4.1 OH per nm²; the site: 1; the bond: to OH; the atom's end groups: (OH); the atom's bonds to the solid: 3)", "what_changes": "the proton's relay", "here": "H₂O"}, {"series": "A molecule breaks one of a surface atom's bonds (the etchant: HCl; the proton's relay: H₂O; the atom's end groups: (OH); the atom's bonds to the solid: 3; the kind of bond: an end group's)", "what_changes": "the surface and its site", "here": "amorphous SiO₂ with 4.1 OH per nm²; site 1; (*O)₃Si(OH); bond to OH"}], "method": {"slab": "The slab was cut from a glass that the learned potential PET-MAD-S 1.6 quenched from the melt, and that r²SCAN+rVV10 relaxed to zero stress. Its lower part is held, and the cut bonds there are capped with H or OH. That potential chose which silanols to condense, and annealed the top, and r²SCAN+rVV10 then chose among several forms. For this record DFT relaxed all but the 34 held atoms of the slab's 101 (Si₂₉H₁₂O₆₀), in a periodic cell of 12.05 by 12.04 Å at 91° (1.45 nm²) that is 25 Å high.", "dft": "Plane-wave PAW DFT, with a cutoff of 540 eV (around which the plane waves fade out), the Γ point alone, Gaussian smearing of 0.01 eV and a dipole correction. Each gas is one molecule in a box, at the same cutoff. Structures were converged on r²SCAN+rVV10's own forces, to 0.03 eV/Å unless a doubt says otherwise, by our optimiser, in which a learned potential only chooses the next point. Each energy is then a single point with a search for lower electronic states, magnetic ones included. The values in HSE06-D3(BJ), rev-vdW-DF2, RPBE and ωB97M-V are such single points on r²SCAN+rVV10's structures, and not those methods' own minima or saddles. RPBE has no dispersion term, so can put a state that dispersion binds, as it does a large adsorbed molecule, far too high.", "search": "Paths were searched with the potential PET-MAD (PET-MAD-S 1.6, learned from r²SCAN without spin), with D3(BJ) added. From 1 choice of reacting atoms it relaxed 179 poses with the bonds half made, tried to climb from 27 of them to saddles, and drove the bonds from 16 other starts, and found 20 paths, repeats included. 4 of the lowest paths were then tried in DFT. The record gives one that runs downhill from the gas if there is one, and otherwise the lowest, preferring those without side reactions. Each saddle has a negative curvature in DFT, and was followed down on both sides. A lower path, or another reaction altogether, may exist. Any barrier between the gas and the path's start wasn't searched for in DFT. Beside those counts, a second search from 40 new starts, with another learned potential, offered DFT two further paths. The lowest product was also sought by a second search, from new starts. Adsorbed forms were then sought again, by 236 relaxations on PET-MAD, this time also keeping those in which a proton passes to a base. DFT relaxed 2 of the new forms.", "clusters": "A value “on a cluster” is the slab's in ωB97M-V, plus the named method's less ωB97M-V's on H7ClO5Si, which is cut from each structure around the reacting atoms, with H on its 3 cut bonds. A gas is its own cluster. Those runs are the DFT code's, all-electron and scalar-relativistic, with the functionals in x2c-TZVPPall with added diffuse functions, and with no counterpoise correction. CCSD(T) is on restricted Hartree–Fock orbitals, with a frozen core and frozen natural orbitals, in x2c-TZVPPall, and MP2 adds the step to x2c-QZVPPall with diffuse functions, without extrapolating. Whatever the cluster leaves out, such as most of a molecule's binding by dispersion, stays the hybrid's. As a test of the cut, the change from r²SCAN+rVV10 to ωB97M-V in the reaction energy differs by 0.05 eV between cluster and slab, or 10% of that value. The lowest product has a cluster of its own, around its reacting atoms and any other changed bonds, which is cut from the surface before the step too. No test of that cut is given.", "zero_point_terms": "They are harmonic, from the vibrations of 11 atoms at and around the reacting bonds, with all the others held.", "warnings": "The optimiser's points go through the program's interface for dynamics, which can warn of a trajectory's energy whenever the search jumps to an unrelated structure. A real change of electronic state at a given structure shows against its single point, and is then listed as a doubt."}, "known_errors": ["Where 17 saddles from the same search were set against experiments, mostly for small molecules on silicon and metals, r²SCAN+rVV10's energy from the gas was off by 0.38 eV on average (70% of their mean size), and too low in 16. Against seven measured activation energies of eliminations from silanes, halodisilanes and germanes in the gas, r²SCAN+rVV10 with zero-point terms was off by 0.18 eV on average (8%), and missed our mark on the changes between like reactions (0.28 eV off, or about 100% of their mean size). On those molecules ωB97M-V (7%) and CCSD(T) (5%) met our marks. The highest step of one atom's removal didn't predict the measured activation energies of eight whole etches of Si and SiO₂, and missed our mark. Three of those, all by halogens or their atoms, had a stage for which no path to a stable product was found, and the other five were off by 0.8 eV on average (about 80%).", "In a random 44 steps with a whole barrier, a harder search from another seed moved that by a mean 0.04 eV (3%), and lowered no highest saddle by over 0.05 eV, but in two it found only a barrier 0.3 or 0.5 eV (5 or 48%) higher. Of eight with a partial or stray path, it lowered one by 1.05 eV (75% of those barriers' mean). Of 11 with no barrier, it gave a saddle in one. ", "Energies are electronic ones, extrapolated to no smearing, with no zero-point, thermal or entropy terms and no spin–orbit coupling. They hold for this slab and coverage, and the slab's size wasn't varied for this case.", "A lower adsorbed form may still lie nearby. "], "doubts": ["This is one patch of 1.5 nm² of one glass, whose sites differ from each other and from other patches'. It has strained small rings, and hollows about 5 Å deep.", "Some of these results are doubtful; see the notes after them."], "reacting_bonds": {"mechanism_searched": "The reacting Si atom gains Cl, and the O atom from which it parts gains H. The proton goes by way of H₂O, which takes it and gives up one of its own.", "site_and_mechanism": "by a relay", "bonds_to_form": ["Si74–Cl102", "O104–H103", "O98–H105"], "bonds_to_break": ["Cl102–H103", "O104–H105", "Si74–O98"]}, "outcome": "Two saddles were found on the path. The step's largest rise is from the adsorbed complex to the products apart.", "values": [{"quantity": "barrier, for a later part of the step", "definition": "The energy of saddle 1 less that of the adsorbed complex. It's the path's largest rise from a minimum to a later saddle. The path itself starts 0.06 eV above the latter, and no barrier between those two was calculated.", "eV": {"r²SCAN+rVV10": 1.11, "CCSD(T) on a cluster": 1.17, "HSE06-D3(BJ)": 1.18, "rev-vdW-DF2": 1.11, "RPBE": 1.18, "ωB97M-V": 1.09}, "agreement": "The slab's 4 methods with dispersion span 0.09 eV, or 8% of r²SCAN+rVV10's value.", "zero_point_term_to_add_eV": {"r²SCAN+rVV10": 0.09}}, {"quantity": "saddle's energy from the gas, for a later part of the step", "definition": "The energy of saddle 1 less that of the reactants apart. It's negative where the saddle lies below the gas's level.", "eV": {"r²SCAN+rVV10": -0.09, "CCSD(T) on a cluster": 0.25, "HSE06-D3(BJ)": 0.01, "rev-vdW-DF2": -0.02, "RPBE": 0.67, "ωB97M-V": 0.08}, "agreement": "The slab's 4 methods with dispersion disagree on the sign, and span 0.17 eV. RPBE, without dispersion, has the opposite sign to r²SCAN+rVV10. CCSD(T) on a cluster has the opposite sign to r²SCAN+rVV10.", "zero_point_term_to_add_eV": {"r²SCAN+rVV10": 0.23}}, {"quantity": "reverse barrier, for a part of the step", "definition": "The energy of saddle 1 less that of the path's end. It's the largest such rise on the way back from the path's end.", "eV": {"r²SCAN+rVV10": 0.19, "CCSD(T) on a cluster": 0.47, "HSE06-D3(BJ)": 0.26, "rev-vdW-DF2": 0.15, "RPBE": 0.19, "ωB97M-V": 0.36}, "agreement": "The slab's 4 methods with dispersion span 0.21 eV, or 111% of r²SCAN+rVV10's value.", "zero_point_term_to_add_eV": {"r²SCAN+rVV10": 0.03}}, {"quantity": "largest rise", "definition": "Each method's own largest rise from one state to a later one, between the reactants and the products, among the states that it calculated. In r²SCAN+rVV10 it's from the adsorbed complex to the products apart.", "eV": {"r²SCAN+rVV10": 1.7, "CCSD(T) on a cluster": 1.4, "HSE06-D3(BJ)": 1.63, "rev-vdW-DF2": 1.64, "RPBE": 1.18, "ωB97M-V": 1.45}, "agreement": "The slab's 4 methods with dispersion span 0.25 eV, or 15% of r²SCAN+rVV10's value.", "zero_point_term_to_add_eV": {"r²SCAN+rVV10": -0.11}}, {"quantity": "adsorption energy", "definition": "The energy of the adsorbed complex less that of the reactants apart. It's negative where the gas binds, and includes a proton's move to a base. Only places near the reacting sites were searched.", "eV": {"r²SCAN+rVV10": -1.2, "CCSD(T) on a cluster": -0.92, "HSE06-D3(BJ)": -1.16, "rev-vdW-DF2": -1.13, "RPBE": -0.52, "ωB97M-V": -1.01}, "agreement": "The slab's 4 methods with dispersion agree on the sign, and span 0.19 eV, or 16% of r²SCAN+rVV10's value. RPBE, without dispersion, has the same sign as r²SCAN+rVV10.", "zero_point_term_to_add_eV": {"r²SCAN+rVV10": 0.14}}, {"quantity": "reaction energy", "definition": "The energy of the products apart less that of the reactants apart. It's negative where the step releases energy. The surface after was relaxed from this path's end, and may not be in its lowest form.", "eV": {"r²SCAN+rVV10": 0.5, "CCSD(T) on a cluster": 0.48, "HSE06-D3(BJ)": 0.47, "rev-vdW-DF2": 0.5, "RPBE": 0.48, "ωB97M-V": 0.44}, "agreement": "The slab's 4 methods with dispersion agree on the sign, and span 0.06 eV, or 12% of r²SCAN+rVV10's value. RPBE, without dispersion, has the same sign as r²SCAN+rVV10.", "zero_point_term_to_add_eV": {"r²SCAN+rVV10": 0.03}}, {"quantity": "reaction energy to the lowest product found", "definition": "The same equation's energy, to the lowest product of a separate search over sites and conformers, which a learned potential proposed and DFT relaxed. No path to that product was calculated. This case's series take this value. Its route or site: by a relay. In it Si74 is bonded to O77, O78, O63 and Cl102; Cl102 is bonded to Si74.", "eV": {"r²SCAN+rVV10": 0.41, "CCSD(T) on a cluster": 0.43, "HSE06-D3(BJ)": 0.34, "rev-vdW-DF2": 0.39, "RPBE": 0.35, "ωB97M-V": 0.4}, "agreement": "The slab's 4 methods with dispersion agree on the sign, and span 0.07 eV, or 17% of r²SCAN+rVV10's value. RPBE, without dispersion, has the same sign as r²SCAN+rVV10."}, {"quantity": "reaction energy before anything leaves", "definition": "The energy of the path's end less that of the reactants apart.", "eV": {"r²SCAN+rVV10": -0.29, "CCSD(T) on a cluster": -0.22, "HSE06-D3(BJ)": -0.24, "rev-vdW-DF2": -0.16, "RPBE": 0.48, "ωB97M-V": -0.28}, "agreement": "The slab's 4 methods with dispersion agree on the sign, and span 0.13 eV, or 45% of r²SCAN+rVV10's value. RPBE, without dispersion, has the opposite sign to r²SCAN+rVV10.", "zero_point_term_to_add_eV": {"r²SCAN+rVV10": 0.2}}, {"quantity": "desorption energy of what leaves", "definition": "The energy of the products apart less that of the path's end. It includes the surface's relaxation afterwards, and no barrier to it was searched for.", "eV": {"r²SCAN+rVV10": 0.78, "CCSD(T) on a cluster": 0.7, "HSE06-D3(BJ)": 0.71, "rev-vdW-DF2": 0.67, "RPBE": 0.0, "ωB97M-V": 0.72}, "agreement": "The slab's 4 methods with dispersion agree on the sign, and span 0.11 eV, or 14% of r²SCAN+rVV10's value.", "zero_point_term_to_add_eV": {"r²SCAN+rVV10": -0.17}}], "rate_constants": {"about": "log₁₀ of rates in s⁻¹ over one saddle at one site, by harmonic transition-state theory. Each takes its method's energies, and r²SCAN+rVV10's quantum vibrations of the atoms that the zero-point terms cover, with those under 50 cm⁻¹ raised to that. The spread is that of the methods with dispersion. It isn't the whole error, since tunnelling, other paths, anharmonic motion and the other atoms' entropy are left out. None is given where a barrier is too low for the theory, or from a molecule that the method binds by under 3kT. They haven't been checked against measurements, and aren't rates of growth or etching.", "tables": [{"of": "From the adsorbed complex over saddle 1. That saddle is only a later part's, and an earlier one may lie higher. The products lie above this saddle, so the whole step can be far slower.", "rates": [{"celsius": 25, "log10_per_second": {"r²SCAN+rVV10": -8.2, "CCSD(T) on a cluster": -9.2, "HSE06-D3(BJ)": -9.3, "rev-vdW-DF2": -8.3, "RPBE": -9.5, "ωB97M-V": -7.8}, "spread_in_decades": 1.5}, {"celsius": 250, "log10_per_second": {"r²SCAN+rVV10": 0.5, "CCSD(T) on a cluster": 0.0, "HSE06-D3(BJ)": -0.1, "rev-vdW-DF2": 0.5, "RPBE": -0.2, "ωB97M-V": 0.7}, "spread_in_decades": 0.8}, {"celsius": 600, "log10_per_second": {"r²SCAN+rVV10": 5.1, "CCSD(T) on a cluster": 4.8, "HSE06-D3(BJ)": 4.7, "rev-vdW-DF2": 5.1, "RPBE": 4.7, "ωB97M-V": 5.2}, "spread_in_decades": 0.5}]}, {"of": "Backwards from the path's end over saddle 1. The molecule can desorb instead, so this doesn't rank gases by how readily they react. That saddle is only a later part's, and an earlier one may lie higher.", "rates": [{"celsius": 25, "log10_per_second": {"r²SCAN+rVV10": 7.4, "CCSD(T) on a cluster": 2.7, "HSE06-D3(BJ)": 6.4, "rev-vdW-DF2": 8.2, "RPBE": null, "ωB97M-V": 4.7}, "spread_in_decades": 5.5}, {"celsius": 250, "log10_per_second": {"r²SCAN+rVV10": 8.6, "CCSD(T) on a cluster": 5.9, "HSE06-D3(BJ)": 8.0, "rev-vdW-DF2": 9.1, "RPBE": null, "ωB97M-V": 7.0}, "spread_in_decades": 3.2}, {"celsius": 600, "log10_per_second": {"r²SCAN+rVV10": 9.1, "CCSD(T) on a cluster": 7.5, "HSE06-D3(BJ)": 8.8, "rev-vdW-DF2": 9.4, "RPBE": null, "ωB97M-V": 8.2}, "spread_in_decades": 1.9}]}]}, "notes": ["In the adsorbed complex a proton is already shared or has passed to a base, and no other bond has changed. That is the lowest state found before the highest saddle.", "Where two minima follow each other on the path, the saddle between them wasn't located. They can differ in conformation or in bonding."], "states": {"about": "All of these are r²SCAN+rVV10's, unless a key names another method. An atom's number is its place in the cell, and a bonded neighbour is any atom within about 1.3 times the sum of the covalent radii, which at a saddle can be a mere contact. Energies count from the surface before the step, with any arriving gas far away. An imaginary wavenumber is from DFT's curvature along a direction that the optimiser's model gave, so its size is a lower limit. Stiff vibrations are the harmonic ones above 1300 cm⁻¹, of the atoms around the reacting bonds alone. A slab's gap and edges are those of the whole thin slab at its k-points, surface states and underside included, so they aren't the material's own. Where a molecule has no bound empty level, its LUMO is a state of its box. The dipole is the whole cell's, and is positive where its positive end is on top.", "in_order": [{"state": "the surface before the step", "is": "a minimum", "lengths_Å": {"Si74–O98": 1.59}, "stiff_vibrations_per_cm": [3478], "bonded_neighbours_Å": {"Si74": "O98 1.59, O77 1.61, O78 1.64, O63 1.65", "O98": "H99 0.98, Si74 1.59"}, "bader_charges_e": {"Si74": 3.35, "O98": -1.49}, "gap_eV": {"r²SCAN+rVV10": 6.22, "HSE06-D3(BJ)": 7.34}, "band_edges_from_the_vacuum_eV": {"r²SCAN+rVV10": {"highest_filled": -8.15, "lowest_empty": -1.93}, "HSE06-D3(BJ)": {"highest_filled": -9.09, "lowest_empty": -1.75}}, "dipole_e_Å": -0.49}, {"state": "the first arriving gas", "is": "a molecule of HCl", "lengths_Å": {"Cl102–H103": 1.28}, "stiff_vibrations_per_cm": [2974], "bonded_neighbours_Å": {"Cl102": "H103 1.28", "H103": "Cl102 1.28"}, "bader_charges_e": {"Cl102": -0.29, "H103": 0.29}, "homo_lumo_gap_eV": {"r²SCAN+rVV10": 7.77, "HSE06-D3(BJ)": 8.29}}, {"state": "the second arriving gas", "is": "a molecule of H₂O", "lengths_Å": {"O104–H105": 0.96}, "stiff_vibrations_per_cm": [1642, 3811, 3913], "bonded_neighbours_Å": {"O104": "H105 0.96, H106 0.96", "H105": "O104 0.96"}, "bader_charges_e": {"O104": -1.13, "H105": 0.57}, "homo_lumo_gap_eV": {"r²SCAN+rVV10": 7.22, "HSE06-D3(BJ)": 7.97}}, {"state": "the adsorbed complex", "is": "a minimum off the path, the lowest that was found before the step's heavy atoms react, which may lie at another site", "energy_eV": -1.2, "lengths_Å": {"O104–H103": 1.19, "Cl102–H103": 1.58, "O104–H105": 0.98, "Cl102–H93": 2.26, "H106–O77": 1.96}, "stiff_vibrations_per_cm": [1406, 1675, 3383, 3577, 3601], "bonded_neighbours_Å": {"O77": "Si69 1.62, Si74 1.63", "H93": "O92 0.97", "Cl102": "H103 1.58", "H103": "O104 1.19, Cl102 1.58", "O104": "H106 0.98, H105 0.98, H103 1.19", "H105": "O104 0.98", "H106": "O104 0.98"}, "bader_charges_e": {"O77": -1.68, "H93": 0.64, "Cl102": -0.68, "H103": 0.57, "O104": -1.18, "H105": 0.65, "H106": 0.65, "sum over the atoms from the gas": 0.03}, "gap_eV": {"r²SCAN+rVV10": 5.54, "HSE06-D3(BJ)": 6.42}, "dipole_e_Å": -0.66}, {"state": "the path's start", "is": "a minimum", "energy_eV": -1.14, "lengths_Å": {"Si74–Cl102": 5.1, "O104–H103": 1.13, "O98–H105": 1.48, "Cl102–H103": 1.65, "O104–H105": 1.04, "Si74–O98": 1.63}}, {"state": "saddle 1", "is": "a saddle", "energy_eV": -0.09, "lengths_Å": {"Si74–Cl102": 2.67, "O104–H103": 0.98, "O98–H105": 1.03, "Cl102–H103": 2.26, "O104–H105": 1.53, "Si74–O98": 1.76}, "angles_deg": {"H103–Cl102–Si74": 92, "O98–Si74–Cl102": 75, "Cl102–H103–O104": 135, "H105–O104–H103": 94, "O104–H105–O98": 173, "Si74–O98–H105": 117}, "imaginary_wavenumber_per_cm": 119, "stiff_vibrations_per_cm": [1628, 1676, 2634, 2798, 3570, 3844], "bonded_neighbours_Å": {"Si74": "O77 1.62, O63 1.65, O78 1.65, O98 1.76, Cl102 2.67", "O98": "H99 1.02, H105 1.03, Si74 1.76", "Cl102": "Si74 2.67", "H103": "O104 0.98", "O104": "H106 0.96, H103 0.98", "H105": "O98 1.03"}, "bader_charges_e": {"Si74": 3.28, "O98": -1.4, "Cl102": -0.74, "H103": 0.61, "O104": -1.17, "H105": 0.67}, "gap_eV": {"r²SCAN+rVV10": 5.62, "HSE06-D3(BJ)": 6.47}, "dipole_e_Å": -0.19}, {"state": "intermediate 1", "is": "a minimum", "energy_eV": -0.21, "lengths_Å": {"Si74–Cl102": 2.23, "O104–H103": 0.97, "O98–H105": 1.0, "Cl102–H103": 2.6, "O104–H105": 1.66, "Si74–O98": 1.88}}, {"state": "intermediate 2", "is": "a minimum", "energy_eV": -0.26, "lengths_Å": {"Si74–Cl102": 2.12, "O104–H103": 0.97, "O98–H105": 1.02, "Cl102–H103": 2.94, "O104–H105": 1.57, "Si74–O98": 1.95}}, {"state": "saddle 2", "is": "a saddle", "energy_eV": -0.12, "lengths_Å": {"Si74–Cl102": 2.04, "O104–H103": 0.97, "O98–H105": 0.98, "Cl102–H103": 2.82, "O104–H105": 1.78, "Si74–O98": 2.66}, "angles_deg": {"H103–Cl102–Si74": 107, "O98–Si74–Cl102": 79, "Cl102–H103–O104": 126, "H105–O104–H103": 93, "O104–H105–O98": 169, "Si74–O98–H105": 116}, "imaginary_wavenumber_per_cm": 45, "stiff_vibrations_per_cm": [1669, 1680, 3429, 3718, 3798, 3853], "bonded_neighbours_Å": {"Si74": "O77 1.61, O63 1.64, O78 1.65, Cl102 2.04", "O98": "H99 0.96, H105 0.98", "Cl102": "Si74 2.04", "H103": "O104 0.97", "O104": "H106 0.96, H103 0.97", "H105": "O98 0.98"}, "bader_charges_e": {"Si74": 3.29, "O98": -1.2, "Cl102": -0.77, "H103": 0.6, "O104": -1.19, "H105": 0.63}, "gap_eV": {"r²SCAN+rVV10": 5.33, "HSE06-D3(BJ)": 6.51}, "dipole_e_Å": -0.62}, {"state": "the path's end", "is": "a minimum", "energy_eV": -0.29, "lengths_Å": {"Si74–Cl102": 2.03, "O104–H103": 0.96, "O98–H105": 0.97, "Cl102–H103": 2.53, "O104–H105": 1.9, "Si74–O98": 3.73}, "stiff_vibrations_per_cm": [1649, 1668, 3597, 3731, 3802, 3861], "bonded_neighbours_Å": {"Si74": "O77 1.60, O78 1.62, O63 1.63, Cl102 2.03", "O98": "H99 0.96, H105 0.97", "Cl102": "Si74 2.03", "H103": "O104 0.96", "O104": "H103 0.96, H106 0.97", "H105": "O98 0.97"}, "bader_charges_e": {"Si74": 3.29, "O98": -1.2, "Cl102": -0.78, "H103": 0.59, "O104": -1.19, "H105": 0.62}, "gap_eV": {"r²SCAN+rVV10": 5.22, "HSE06-D3(BJ)": 6.35}, "dipole_e_Å": -0.17}, {"state": "the surface after the step", "is": "a minimum", "lengths_Å": {"Si74–Cl102": 2.02}, "bonded_neighbours_Å": {"Si74": "O77 1.61, O78 1.62, O63 1.64, Cl102 2.02", "Cl102": "Si74 2.02"}, "bader_charges_e": {"Si74": 3.29, "Cl102": -0.78}, "gap_eV": {"r²SCAN+rVV10": 6.21, "HSE06-D3(BJ)": 7.14}, "band_edges_from_the_vacuum_eV": {"r²SCAN+rVV10": {"highest_filled": -7.87, "lowest_empty": -1.66}, "HSE06-D3(BJ)": {"highest_filled": -8.63, "lowest_empty": -1.49}}, "dipole_e_Å": -0.26}, {"state": "the first leaving gas", "is": "a molecule of H₂O", "lengths_Å": {"O98–H105": 0.96}, "stiff_vibrations_per_cm": [1642, 3811, 3913], "bonded_neighbours_Å": {"O98": "H99 0.96, H105 0.96", "H105": "O98 0.96"}, "bader_charges_e": {"O98": -1.13, "H105": 0.57}, "homo_lumo_gap_eV": {"r²SCAN+rVV10": 7.22, "HSE06-D3(BJ)": 7.97}}, {"state": "the second leaving gas", "is": "a molecule of H₂O", "lengths_Å": {"O104–H103": 0.96}, "stiff_vibrations_per_cm": [1642, 3810, 3912], "bonded_neighbours_Å": {"H103": "O104 0.96", "O104": "H103 0.96, H106 0.96"}, "bader_charges_e": {"H103": 0.57, "O104": -1.13}, "homo_lumo_gap_eV": {"r²SCAN+rVV10": 7.22, "HSE06-D3(BJ)": 7.97}}]}, "structures": {"about": "Positions in Å of the reacting groups and the atoms that hold them, with the vacuum along +z. The minima and saddles are r²SCAN+rVV10's. The slab is periodic in its plane, so two bonded atoms may be printed a cell apart.", "the path's start": "O63 7.18 2.76 13.52; Si74 7.47 1.83 14.84; O77 6.29 0.74 14.98; O78 8.83 0.95 14.86; O98 7.47 2.83 16.13; H99 7.65 3.79 15.90; Cl102 11.54 3.03 17.66; H103 9.96 2.65 17.94; O104 8.89 2.35 18.14; H105 8.28 2.54 17.32; H106 8.56 2.85 18.90", "saddle 1": "O63 7.19 2.74 13.49; Si74 7.37 1.89 14.89; O77 6.23 0.75 15.09; O78 8.65 0.89 14.65; O98 6.47 3.14 15.75; H99 7.00 4.01 15.70; Cl102 8.90 2.50 16.98; H103 7.10 2.58 18.36; O104 6.14 2.71 18.24; H105 6.26 2.96 16.74; H106 5.92 3.49 18.76", "saddle 2": "O63 7.17 2.77 13.57; Si74 7.33 1.80 14.88; O77 6.16 0.69 14.92; O78 8.66 0.83 14.68; O98 5.10 3.19 15.30; H99 4.86 3.50 14.43; Cl102 7.67 2.54 16.75; H103 6.60 5.14 16.83; O104 5.66 5.37 16.88; H105 5.19 4.00 15.85; H106 5.65 6.26 16.50", "the path's end": "O63 7.25 2.78 13.63; Si74 7.44 1.76 14.88; O77 6.30 0.64 14.84; O78 8.84 0.95 14.94; O98 4.46 3.03 13.04; H99 3.64 2.71 13.44; Cl102 7.15 2.66 16.69; H103 5.87 4.51 15.54; O104 5.19 4.96 15.03; H105 4.74 3.76 13.62; H106 5.45 5.89 15.05"}, "notes_on_the_results": {"doubts": ["At the path's start Cl102–H103 parted already. No saddle was located for that, and one may lie higher."]}, "run_times": ["search for the step's paths with the learned potential PET-MAD and D3(BJ) (106 atoms): 9,643 s on 16 vCPUs (AMD EPYC).", "starts for a second search with the learned potential PET-MAD and D3(BJ) (106 atoms): 460 s on 8 vCPUs (AMD EPYC).", "searches for saddles and their ends with a learned potential, and not DFT (106 atoms): 256 s on one shared H100.", "single points on a second search's paths with the learned potential PET-MAD and D3(BJ) (106 atoms): 202 s on 4 vCPUs (AMD EPYC).", "r²SCAN+rVV10 relaxation, with the learned potential PET-MAD choosing the steps, 15 runs (100 to 106 atoms): 32 to 116 s each on 16 vCPUs (AMD EPYC, Intel Xeon).", "r²SCAN+rVV10 single point, with a search for lower electronic states, 21 runs (100 to 106 atoms): 46 to 133 s each on 16 vCPUs (AMD EPYC, Intel Xeon).", "r²SCAN+rVV10 relaxation of a molecule in the DFT code, with the learned potential PET-MAD choosing the steps, 4 runs (2 to 3 atoms): 9 to 29 s each on 8 vCPUs (AMD EPYC).", "r²SCAN+rVV10 single point of a molecule in the DFT code, with a search for lower electronic states, 4 runs (2 to 3 atoms): 13 to 23 s each on 8 vCPUs (AMD EPYC).", "r²SCAN+rVV10 search for saddles and their ends in the DFT code, with the learned potential PET-MAD choosing the steps (106 atoms): 1,076 s on 16 vCPUs (AMD EPYC).", "search for the lowest product with the learned potential PET-MAD and D3(BJ), 2 runs (103 to 106 atoms): 587 to 639 s each on 16 vCPUs (AMD EPYC).", "first guesses at the step's saddles with the learned potential PET-MAD and D3(BJ) (103 atoms): 470 s on 16 vCPUs (AMD EPYC).", "relaxations with a learned potential, and not DFT (100 atoms): 32 s on one shared H100.", "checks of the proposed structures with the learned potential PET-MAD and D3(BJ) (103 atoms): 57 s on 8 vCPUs (AMD EPYC).", "rev-vdW-DF2 single point, with a search for lower electronic states, 2 runs (100 to 101 atoms): 34 to 126 s each on 16 vCPUs (AMD EPYC, Intel Xeon).", "RPBE single point, with a search for lower electronic states, 2 runs (100 to 101 atoms): 26 to 28 s each on 16 vCPUs (AMD EPYC).", "HSE06-D3(BJ) single point, with a search for lower electronic states, 2 runs (100 to 101 atoms): 16 to 22 s each on one H200.", "ωB97M-V single point, with a search for lower electronic states, 2 runs (100 to 101 atoms): 29 to 30 s each on one H100.", "rev-vdW-DF2 single point of a molecule in the DFT code, with a search for lower electronic states, 4 runs (2 to 3 atoms): 9 to 16 s each on 8 vCPUs (AMD EPYC).", "RPBE single point of a molecule in the DFT code, with a search for lower electronic states, 4 runs (2 to 3 atoms): 6 to 12 s each on 8 vCPUs (AMD EPYC).", "HSE06-D3(BJ) single point of a molecule in the DFT code, with a search for lower electronic states, 4 runs (2 to 3 atoms): 11 to 14 s each on 8 vCPUs (AMD EPYC).", "ωB97M-V single point of a molecule in the DFT code, with a search for lower electronic states, 4 runs (2 to 3 atoms): 30 to 40 s each on 8 vCPUs (AMD EPYC).", "rev-vdW-DF2 single points on 5 structures in the DFT code, with a search for lower electronic states (106 atoms): 281 s on 16 vCPUs (Intel Xeon).", "RPBE single points on 5 structures in the DFT code, with a search for lower electronic states (106 atoms): 107 s on 16 vCPUs (AMD EPYC).", "HSE06-D3(BJ) single points on 5 structures in the DFT code, with a search for lower electronic states (106 atoms): 69 s on one H100.", "ωB97M-V single points on 5 structures in the DFT code, with a search for lower electronic states (106 atoms): 129 s on one H200.", "r²SCAN+rVV10 force constants by finite differences in the DFT code, 6 runs (100 to 106 atoms): 207 to 636 s each on 16 vCPUs (AMD EPYC).", "r²SCAN+rVV10 force constants by finite differences in the DFT code, 4 runs (2 to 3 atoms): 27 to 60 s each on 8 vCPUs (AMD EPYC).", "search for adsorbed complexes with the learned potential PET-MAD and D3(BJ), 2 runs (106 atoms): 937 to 1,099 s each on 16 vCPUs (AMD EPYC).", "single points of a molecule or a capped cluster in HSE06-D3(BJ), ωB97M-V, r²SCAN+rVV10, in a triple-zeta basis, in the DFT code, 12 runs (2 to 14 atoms): 2 to 12 s each on 8 vCPUs (AMD EPYC, AMD EPYC 9755).", "CCSD(T) of a molecule or a capped cluster in a triple-zeta basis, with MP2 in a quadruple-zeta one, in the DFT code, 8 runs (2 to 9 atoms): 3 to 36 s each on 8 vCPUs (AMD EPYC, AMD EPYC 9755).", "CCSD(T) of a molecule or a capped cluster in a triple-zeta basis, with MP2 in a quadruple-zeta one, in the DFT code, 4 runs (14 atoms): 32 to 45 s each on 16 vCPUs (AMD EPYC)."]}